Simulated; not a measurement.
{"formula": "Ca4O3F2", "space_group": "C2/m", "property": "Seebeck coefficient against doping and temperature", "of": {"carriers": "holes"}, "method": {"name": "Boltzmann equation at a constant relaxation time, on r²SCAN's bands with spin–orbit coupling", "program": "The DFT code and BoltzTraP2 26.3.1", "known_error": "In our only tests with gaps over 1 eV in r²SCAN, on three oxides and TiCoSb, whose gaps reach 2.2 eV, it fell short of all 14 measured coefficients, typically by a third."}, "notes": ["BoltzTraP2 interpolated the bands from 259 k-points that symmetry leaves distinct, and misses further points near the edges by about 1 meV.", "Each mass is that of one parabolic band with as many holes and the same conductivity or Seebeck coefficient.", "While one sign of carrier conducts, the coefficient depends on how the relaxation time changes with energy, and not on its length. The second set of values has scattering in proportion to the density of states, which in doped crystals missed measurements by more, nearly always falling short, and sometimes had the wrong sign.", "Doping only moves the Fermi level in the static crystal's bands, which is crude at 10²¹ per cm³. Phonon drag and polarons are left out, and whether the crystal can be so doped or so heated isn't calculated.", "The remaining notes are on the crystal's structure and ground state.", "The gap in r²SCAN is typically 20 to 30% too narrow, by our tests."], "caution": "Some of these results are doubtful; see the notes after them.", "values": {"net_doping_per_cm3": [1e+18, 1e+19, 1e+20, 1e+21], "seebeck_coefficient_microvolt_per_K": {"300 K": [668, 470, 276, 118], "600 K": [762, 564, 367, 179], "900 K": [813, 614, 417, 223]}, "seebeck_coefficient_with_scattering_by_density_of_states_microvolt_per_K": {"300 K": [623, 425, 229, 77], "600 K": [712, 514, 318, 134], "900 K": [763, 565, 367, 174]}, "seebeck_coefficient_by_axis_microvolt_per_K": {"best conducting": {"300 K": [652, 454, 259, 104], "600 K": [749, 550, 354, 170], "900 K": [805, 607, 409, 218]}, "second": {"300 K": [703, 505, 311, 138], "600 K": [780, 582, 384, 187], "900 K": [820, 621, 423, 226]}, "third": {"300 K": [784, 592, 398, 202], "600 K": [1016, 818, 619, 418], "900 K": [1008, 810, 611, 404]}}, "conductivity_over_relaxation_time_1e18_per_ohm_m_s": {"300 K": [0.011, 0.11, 1.0, 8.9], "600 K": [0.0085, 0.085, 0.85, 7.8], "900 K": [0.0065, 0.065, 0.65, 6.0]}, "conductivity_over_relaxation_time_by_axis_1e18_per_ohm_m_s": {"best conducting": {"300 K": [0.022, 0.22, 2.1, 16], "600 K": [0.015, 0.15, 1.5, 13], "900 K": [0.011, 0.11, 1.1, 10]}, "second": {"300 K": [0.0099, 0.1, 1.0, 11], "600 K": [0.01, 0.1, 1.0, 10], "900 K": [0.0081, 0.081, 0.81, 7.7]}, "third": {"300 K": [2.1e-05, 0.00022, 0.0023, 0.038], "600 K": [8e-05, 0.00081, 0.0083, 0.11], "900 K": [0.00018, 0.0018, 0.019, 0.21]}}, "fermi_level_below_the_valence_band_top_eV": {"300 K": [-0.15, -0.09, -0.02, 0.07], "600 K": [-0.35, -0.23, -0.11, 0.03], "900 K": [-0.57, -0.4, -0.22, -0.02]}, "conductivity_mass_in_electron_masses": {"300 K": [2.6, 2.7, 2.7, 3.2], "600 K": [3.3, 3.3, 3.3, 3.6], "900 K": [4.3, 4.3, 4.3, 4.7]}, "seebeck_mass_in_electron_masses": {"300 K": [3.9, 3.9, 3.9, 4.4], "600 K": [4.0, 4.0, 4.0, 4.0], "900 K": [4.0, 4.0, 4.0, 3.9]}, "highest_power_factor_over_relaxation_time_1e10_W_per_m_K2_s": {"300 K": 12, "600 K": 25, "900 K": 30}, "doping_at_that_power_factor_per_cm3": {"300 K": 1e+21, "600 K": 1e+21, "900 K": 1e+21}, "seebeck_coefficient_at_that_power_factor_microvolt_per_K": {"300 K": 118, "600 K": 179, "900 K": 223}, "gap_of_these_bands_eV": 4.68}, "structure": {"cell": {"a": 11.384, "b": 3.371, "c": 8.601, "beta": 123.66}, "sites": [["Ca", "4i", 0.23, 0, 0.2945], ["Ca", "4i", 0.4077, 0, 0.108], ["O", "2a", 0, 0, 0], ["O", "4i", 0.1988, 0, 0.8134], ["F", "4i", 0.3668, 0, 0.6199]], "relaxed_in": "r²SCAN", "starting_structure": "a calculated one from the Alexandria database"}, "ground_state": {"method": "r²SCAN", "program": "dft", "energy_above_hull_meV_per_atom": 75, "magnetic_order": "none"}, "notes_on_the_results": {"notes": ["The bands have a gap of 4.68 eV, against a gap of 4.68 eV without spin–orbit coupling.", "Within 0.3 eV of their top, the valence bands have maxima at Γ (one valley), at the zone-boundary point k = (0, 0, 0.5) (one valley, 0.07 eV lower), at a point near k = (0.42, 0.18, −0.17) (4 valleys, 0.28 eV lower) and at a point near k = (0, 0.12, 0) (one valley, 0.30 eV lower). Here k is in the reciprocal axes of the conventional cell. Valleys with a barrier of under 15 meV between them count as one.", "The values without an axis are for grains of all orientations side by side. In so low a symmetry the axes are the conductivity's principal ones, which are found anew at each doping and temperature. It can conduct under 5% as well along the third as it does at best, so the coefficient there is of little use.", "The highest power factor is sought among the dopings of 10¹⁷ to 10²¹ per cm³ that give the coefficient the carriers' own sign, and leave the Fermi level within 0.5 eV of the gap. At 300, 600 and 900 K it is still rising at one of those limits."]}, "run_times": {"this_property": ["r²SCAN+SOC single point with band energies, 3 runs (9 atoms, 81 k-points): from 14 s (bands at 40 k-points) to 45 s (bands at 88 k-points) on 16 vCPUs (Intel Xeon), summing to 80 s.", "BoltzTraP2, band interpolation and Boltzmann transport (9 atoms, 10 bands, 259 irreducible k-points): 8 s on 4 vCPUs (AMD EPYC).", "BoltzTraP2, band interpolation and search for valleys (9 atoms, 10 bands, 259 irreducible k-points): 4 s on 4 vCPUs (AMD EPYC).", "Together these used 22 vCPU-minutes."]}}